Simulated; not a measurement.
{"formula": "LiCo5Al6", "space_group": "Cmmm", "property": "electric field gradients and quadrupole couplings", "method": {"name": "r²SCAN", "program": "dft", "known_error": "In our tests on 74 crystals, none a known magnet or with a U, 83 quadrupole couplings lay typically 10% from the measured ones, but small ones can be far off, and in four salts with nearly degenerate d orbitals Fe's Mössbauer splittings were mostly 1.6 to 3 times too large."}, "notes": ["The gradients are for atoms at rest. Vzz is the tensor's principal value of largest size. A coupling is the size of eQVzz/h, for the isotope's tabulated quadrupole moment Q (Stone, IAEA, INDC(NDS)-0833, 2021). A site's number counts its element's sites in the structure's order.", "The gradients are those of the magnetic state, whose order, uneven filling of the orbitals or slight distortion can give a site a gradient or an asymmetry that the structure's symmetry forbids. Where it makes a site's atoms differ, the largest is given. An NQR line leaves out the hyperfine field of that order, which would split it.", "The remaining notes are on the crystal's structure and ground state.", "r²SCAN puts the magnetic metals Cr, Fe and Co too low in energy beside many of their compounds, so one that has been made can seem unstable, most of all where that element is among its competing phases.", "r²SCAN can give a metal moments that are too large, or that the real one lacks, and can choose the wrong order."], "caution": "Some of these results are doubtful; see the notes after them.", "values": {"sites": {"Li": {"Vzz_1e21_V_per_m2": -0.03}, "Co1": {"Vzz_1e21_V_per_m2": -0.98, "asymmetry": 0.09, "isotope": "59Co", "quadrupole_coupling_size_MHz": 10.0, "highest_NQR_line_MHz": 2.14}, "Co2": {"Vzz_1e21_V_per_m2": 0.6, "asymmetry": 0.41, "isotope": "59Co", "quadrupole_coupling_size_MHz": 6.09, "highest_NQR_line_MHz": 1.28}, "Co3": {"Vzz_1e21_V_per_m2": -0.67, "asymmetry": 0.02, "isotope": "59Co", "quadrupole_coupling_size_MHz": 6.78, "highest_NQR_line_MHz": 1.45}, "Al1": {"Vzz_1e21_V_per_m2": -1.15, "asymmetry": 0.76, "Vzz_axis": "along b", "isotope": "27Al", "quadrupole_coupling_size_MHz": 4.06, "highest_NQR_line_MHz": 1.12}, "Al2": {"Vzz_1e21_V_per_m2": 0.93, "asymmetry": 0.09, "Vzz_axis": "along its bonds to Co and Li", "isotope": "27Al", "quadrupole_coupling_size_MHz": 3.3, "highest_NQR_line_MHz": 0.987}}}, "structure": {"cell": {"a": 4.074, "b": 12.243, "c": 5.608}, "sites": [["Li", "2a", 0, 0, 0], ["Co", "2d", 0, 0, 0.5], ["Co", "4i", 0, 0.3336, 0], ["Co", "4j", 0, 0.3351, 0.5], ["Al", "4l", 0, 0.5, 0.2544], ["Al", "8n", 0, 0.1699, 0.2535]], "relaxed_in": "r²SCAN", "starting_structure": "a calculated one from the Alexandria database"}, "ground_state": {"method": "r²SCAN", "program": "dft", "energy_above_hull_meV_per_atom": 35, "magnetic_order": "ferrimagnetic", "kind_of_order_is_decided_in_this_method": false}, "notes_on_the_results": {"notes": ["By Löwdin's projections, Al1's p orbital along the axis of Vzz holds 0.85 electrons, and the two across it 0.80 each on average; Al2's p orbital along the axis of Vzz holds 0.79 electrons, and the two across it 0.82 each on average. These counts move charge from anions to cations, so they compare only between sites with like neighbours, and to about 0.03 electron. In our tests an imbalance of under 0.2 electron followed the gradient poorly.", "At Li, Co1, Co2 and Co3, a coarser mesh of k-points may change the gradient by up to a quarter, or by 0.04 × 10²¹ V/m² where it is small.", "At Li the asymmetry comes out as 0.61, and 7Li's coupling and highest NQR line as 0.026 and 0.014 MHz. Only Vzz is given as a value, and it shows only that the gradient is near zero, since in a metal so small a one may be mostly the k-mesh's noise.", "The remaining notes are on the crystal's structure and ground state.", "The magnetic order is undecided, since the lowest states are too close to rank with confidence."]}, "run_times": {"this_property": ["r²SCAN single point with electric field gradients, 2 runs (12 atoms, spin-polarised): 74 s (576 k-points) and 84 s (1,344 k-points) on 16 vCPUs (Intel Xeon).", "r²SCAN single point (12 atoms, 576 k-points, spin-polarised): 83 s on 16 vCPUs (Intel Xeon).", "Together these used 64 vCPU-minutes."]}}